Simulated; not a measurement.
{"material": "A free film of polar orthorhombic (Pca2₁) HfO2 with (001) faces, 6 layers of cations thick, in a 1×2 cell, at its crystal's own lattice, with 2 × (OH⁻ added on the polarisation's positive face and H⁺ added on its negative one) in the cell, doped with 1 × (2 Sc for Hf and 1 O vacancy) in the cell", "series": ["A free film of polar orthorhombic (Pca2₁) HfO2 with (001) faces, 6 layers of cations thick, in a 1×2 cell, at its crystal's own lattice, with 2 × (OH⁻ added on the polarisation's positive face and H⁺ added on its negative one) in the cell, doped with 1 × (a dopant's neutral group) in the cell. What changes is the dopant.", "A free film of HfO2, 6 layers of cations thick, with 4 in each, at its crystal's own lattice, doped with 1 × (2 Sc for Hf and 1 O vacancy) in the cell. What changes is the phase and its face.", "A free film of a compound in the phase polar orthorhombic (Pca2₁) with (001) faces, 6 layers of cations thick, in a 1×2 cell, at its crystal's own lattice, with 2 × (OH⁻ added on the polarisation's positive face and H⁺ added on its negative one) in the cell, doped with 1 × (2 Sc for the host's cation and 1 O vacancy) in the cell. What changes is the compound."], "method": "Plane-wave PAW DFT in VASP 6.6.1, with static nuclei and a 600 eV cutoff, on a neutral periodic film of Hf22Sc2O49H4 with 14 Å of vacuum and a dipole correction. It was cut from the crystal's r²SCAN+rVV10 structure (indexed on a cell of 5.225, 5.015 and 5.038 Å at 90.0°, 90.0° and 90.0°), with a face of 5.015 × 10.449 Å at 90.0°. Energies are on a 2×1 k-mesh that is shifted off Γ. Levels are on a 2×1 one with Γ, which can miss a band's edge, and so are HSE06's energies, as differences from r²SCAN+rVV10's. One-shot HSE06 is HSE06's energy and levels on r²SCAN+rVV10's orbitals, without self-consistency. There is no vibrational energy, substrate or electrode. The cell has 24 cation sites, 4 in each layer, so the dopants aren't dilute. At each depth the learned potential PET-MAD, with an electrostatic term of ours, searched their sites and surroundings, from the undoped film's r²SCAN+rVV10 structure. The dopants stay in the named layers of cations, or for an anion beside them, and anything that only balances their charge may lie about a layer further. The middle is only 2 layers under a face's, so it isn't the bulk. It is both central layers, which dopants may share, so the sign of the vacuum's step there can depend on which the search took. The faces' water and hydroxyls start as in the undoped film. Their protons may move, and their O may be replaced or taken, but they weren't otherwise searched again. A vacancy is the undoped film's site that ends empty, so one at an adsorbed water's or hydroxyl's place means that this has filled the vacancy in the lattice. r²SCAN+rVV10 relaxed the lowest few, with every atom free and steps from PET-MAD, and the other functionals' values are single points on the lowest that keeps the phase, or failing that the lowest. For the solution energy the undoped film takes up 2 cations of bixbyite Sc2O3 and gives off 2 cations of monoclinic HfO2. By our own mark, a doped film keeps its phase if the bonds of the half of its cations that lie furthest from the dopants are, as vectors, within 0.16 Å of the undoped film's on average.", "known_errors": ["r²SCAN+rVV10's segregation energies, against 4 estimated from annealed surfaces (Y in ZrO2 and Al2O3, Ca in MgO and Mg in Al2O3): 143% off on average (our mark is 50%), and 3 are too large in size; 4 of 4 have the right sign. This missed our marks. Their trends across dopants, and the solution energies, are unchecked.", "The crystals' ionisation energies in HSE06, one-shot or self-consistent, against 9 from photoemission on oxides and GaN: 7% off on average (our mark is 10%), and 3 are too large in size; the changes between them are 71% off (mark 50%), and 24 of 27 go the right way. This missed our marks.", "A search with twice the effort, from another seed, found a lower form, by over 0.05 eV a cell, in 3 of 35 of the dopants' depths that keep their phase. The largest gain was 1.05 eV a cell, or 70% of their mean solution energy.", "With hydrogen on the faces, the levels depend on which of several nearly tied arrangements is lowest. In 33 of our first 94 watered films with several forms, those within 0.1 eV of each other differed by over 0.5 eV in the vacuum's step, and by up to 1.9 eV, or 30% of an ionisation energy.", "In PBEsol, Quantum ESPRESSO's energies for each area differ from VASP's by 1.1% on average, in 82 of our bare films.", "On average over the 348 of our bare HfO2 films that had both, one-shot HSE06 differs from self-consistent HSE06 by 0.3% in the energy for each area, +0.05 eV (+0.6%) in the ionisation energy and +0.13 eV (+2.5%) in the gap.", "Another code, our DFT code, with its own PAW files, puts the polar, antipolar and tetragonal crystals' r²SCAN+rVV10 energies over the monoclinic's within 2.1 meV per cation of VASP's, and within 3.5%.", "A dopant's own empty level may be further off. One-shot gaps are wider than self-consistent ones by 10% in TiO2, 32% in CeO2, and within 5% of them in our other compounds that had both.", "A doped film often has several nearly tied forms, and which is lowest can change the vacuum's step by 1 eV, or as much as its whole size."], "doubts": ["Some of these results are doubtful; see the notes after them."], "thickness_at_the_crystal's_density_nm": 1.51, "the_polarisation's_positive_face": "bottom", "segregation_energy_eV_per_Sc": {"about": "The film's energy with the dopants there, over that with them in its middle.", "in the top layer": {"r²SCAN+rVV10": -0.434, "r²SCAN": -0.331, "PBEsol": -0.338, "LDA": -0.497, "one-shot HSE06": -0.277, "methods_agree_on_the_sign": "yes"}, "in the bottom layer": {"r²SCAN+rVV10": -0.056, "r²SCAN": -0.011, "PBEsol": 0.009, "LDA": -0.017, "one-shot HSE06": 0.022, "methods_agree_on_the_sign": "too close to tell"}}, "about_the_edges": "Against the vacuum beside each face. The film's own edges are its last filled and first empty levels, wherever in the film they lie.", "the_undoped_film's_own_edges_eV": {"r²SCAN+rVV10": {"top": {"ionisation_energy": 5.83, "electron_affinity": 1.64}, "bottom": {"ionisation_energy": 6.91, "electron_affinity": 2.72}, "gap": 4.19}, "one-shot HSE06": {"top": {"ionisation_energy": 6.58, "electron_affinity": 1.32}, "bottom": {"ionisation_energy": 7.66, "electron_affinity": 2.4}, "gap": 5.26}}, "about_the_sites": "Coordinations are Hoppe's effective ones, with their weighted bond lengths, and charges are Bader's. A vacancy's place is the undoped film's O site that is left over when the others are paired with the doped film's anions. Those often move so that two or more sites share the vacancy, and another of them, a few Å away, could then as well have been given.", "with_the_dopants": {"in the top layer": {"search": "PET-MAD relaxed 1286 starts, of which 0 left the phase, and r²SCAN+rVV10 relaxed 4. Of PET-MAD's starts, 20 came from the forms that like dopants or hosts take. The others ended +0.02, +0.18 and +0.19 eV from this one.", "r²SCAN+rVV10_change_in_the_bonds_far_from_them_A": 0.01, "that_change_in_each_layer_from_the_top_A": [0.74, 0.23, 0.06, 0.02, 0.01, 0.0], "solution_energy_eV_per_Sc": {"r²SCAN+rVV10": -0.336, "r²SCAN": -0.295, "PBEsol": -0.309, "LDA": -0.386, "one-shot HSE06": -0.266, "methods_agree_on_the_sign": "yes"}, "change_from_the_undoped_film_in_the_top's_vacuum_over_the_bottom's_eV": {"r²SCAN+rVV10": -0.04, "r²SCAN": -0.05, "PBEsol": -0.03, "LDA": -0.01}, "the_film's_own_edges_eV": {"r²SCAN+rVV10": {"top": {"ionisation_energy": 5.6, "electron_affinity": 1.76}, "bottom": {"ionisation_energy": 6.72, "electron_affinity": 2.88}, "gap": 3.84}, "one-shot HSE06": {"top": {"ionisation_energy": 6.37, "electron_affinity": 1.39}, "bottom": {"ionisation_energy": 7.49, "electron_affinity": 2.51}, "gap": 4.98}}, "r²SCAN+rVV10_sites": [{"what": "Sc", "depth_under_the_top_layer_A": 0.08, "coordination": 4.9, "bond_A": 2.058, "bader_charge_e": 2.08}, {"what": "Sc", "depth_under_the_top_layer_A": 0.07, "distances_to_those_before_A": [3.72], "coordination": 4.8, "bond_A": 2.062, "bader_charge_e": 2.08}, {"what": "O vacancy", "depth_under_the_top_layer_A": -1.32, "distances_to_those_before_A": [2.25, 2.39]}]}, "in the middle": {"search": "PET-MAD relaxed 1147 starts, of which 224 left the phase, and r²SCAN+rVV10 relaxed 4. Of PET-MAD's starts, 15 came from the forms that like dopants or hosts take. The others ended +0.00, +0.00 and +0.05 (out of the phase) eV from this one.", "r²SCAN+rVV10_change_in_the_bonds_far_from_them_A": 0.14, "that_change_in_each_layer_from_the_top_A": [0.48, 0.51, 0.3, 0.16, 0.04, 0.02], "solution_energy_eV_per_Sc": {"r²SCAN+rVV10": 0.098, "r²SCAN": 0.036, "PBEsol": 0.029, "LDA": 0.111, "one-shot HSE06": 0.011, "methods_agree_on_the_sign": "too close to tell"}, "change_from_the_undoped_film_in_the_top's_vacuum_over_the_bottom's_eV": {"r²SCAN+rVV10": 1.45, "r²SCAN": 1.46, "PBEsol": 1.37, "LDA": 1.38}, "the_film's_own_edges_eV": {"r²SCAN+rVV10": {"top": {"ionisation_energy": 7.08, "electron_affinity": 2.74}, "bottom": {"ionisation_energy": 6.7, "electron_affinity": 2.36}, "gap": 4.34}, "one-shot HSE06": {"top": {"ionisation_energy": 7.83, "electron_affinity": 2.36}, "bottom": {"ionisation_energy": 7.45, "electron_affinity": 1.97}, "gap": 5.48}}, "r²SCAN+rVV10_sites": [{"what": "Sc", "depth_under_the_top_layer_A": 5.0, "coordination": 5.9, "bond_A": 2.133, "bader_charge_e": 2.11}, {"what": "Sc", "depth_under_the_top_layer_A": 5.04, "distances_to_those_before_A": [3.32], "coordination": 5.7, "bond_A": 2.128, "bader_charge_e": 2.11}, {"what": "O vacancy", "depth_under_the_top_layer_A": 3.36, "distances_to_those_before_A": [3.21, 2.03]}]}, "in the bottom layer": {"search": "PET-MAD relaxed 1226 starts, of which 0 left the phase, and r²SCAN+rVV10 relaxed 5. Of PET-MAD's starts, 18 came from the forms that like dopants or hosts take. The others ended +0.00, +0.00, +0.16 and +0.26 eV from this one.", "r²SCAN+rVV10_change_in_the_bonds_far_from_them_A": 0.01, "that_change_in_each_layer_from_the_top_A": [0.0, 0.01, 0.01, 0.04, 0.18, 0.41], "solution_energy_eV_per_Sc": {"r²SCAN+rVV10": 0.042, "r²SCAN": 0.025, "PBEsol": 0.037, "LDA": 0.094, "one-shot HSE06": 0.033, "methods_agree_on_the_sign": "too close to tell"}, "change_from_the_undoped_film_in_the_top's_vacuum_over_the_bottom's_eV": {"r²SCAN+rVV10": 0.07, "r²SCAN": 0.06, "PBEsol": 0.1, "LDA": 0.12}, "the_film's_own_edges_eV": {"r²SCAN+rVV10": {"top": {"ionisation_energy": 5.64, "electron_affinity": 1.65}, "bottom": {"ionisation_energy": 6.65, "electron_affinity": 2.66}, "gap": 3.99}, "one-shot HSE06": {"top": {"ionisation_energy": 6.39, "electron_affinity": 1.32}, "bottom": {"ionisation_energy": 7.4, "electron_affinity": 2.34}, "gap": 5.07}}, "r²SCAN+rVV10_sites": [{"what": "Sc", "depth_under_the_top_layer_A": 12.43, "coordination": 4.5, "bond_A": 2.042, "bader_charge_e": 2.07}, {"what": "Sc", "depth_under_the_top_layer_A": 12.46, "distances_to_those_before_A": [3.49], "coordination": 4.4, "bond_A": 2.039, "bader_charge_e": 2.07}, {"what": "O vacancy", "depth_under_the_top_layer_A": 12.6, "distances_to_those_before_A": [2.2, 3.34]}]}}, "r²SCAN+rVV10_structure_with_the_dopants_in_the_top_layer": {"cell_A": [[5.015, 0.0, 0.0], [0.0, 10.449, 0.0], [0.0, 0.0, 30.3]], "fractional_positions": {"H": "0.5483 0.6640 0.7683; 0.4211 0.1109 0.7663; 0.6823 0.4559 0.2449; 0.2967 0.1839 0.2317", "O": "0.4955 0.1596 0.7423; 0.4827 0.6219 0.7422; 0.5143 0.8908 0.7401; 0.0853 0.4338 0.6830; 0.0670 0.9322 0.6811; 0.9197 0.1786 0.6807; 0.9437 0.6890 0.6803; 0.5538 0.3697 0.6628; 0.4638 0.6263 0.6583; 0.4537 0.1139 0.6581; 0.5454 0.8708 0.6566; 0.0827 0.3119 0.5994; 0.9275 0.5623 0.5985; 0.9216 0.0642 0.5963; 0.0819 0.8140 0.5953; 0.5451 0.3813 0.5788; 0.4585 0.1308 0.5767; 0.4635 0.6312 0.5762; 0.5459 0.8809 0.5753; 0.0821 0.4377 0.5162; 0.9244 0.1871 0.5148; 0.9274 0.6849 0.5141; 0.0812 0.9358 0.5137; 0.5461 0.3686 0.4953; 0.4568 0.1187 0.4940; 0.4638 0.6195 0.4931; 0.5488 0.8692 0.4922; 0.0812 0.3130 0.4354; 0.9200 0.0616 0.4326; 0.0944 0.8090 0.4321; 0.9189 0.5608 0.4321; 0.5385 0.3815 0.4127; 0.4537 0.1284 0.4117; 0.4598 0.6306 0.4090; 0.5573 0.8797 0.4079; 0.8916 0.2016 0.3569; 0.0874 0.9373 0.3543; 0.0757 0.4429 0.3527; 0.9299 0.6883 0.3526; 0.4254 0.1278 0.3303; 0.5284 0.3699 0.3301; 0.5445 0.8755 0.3219; 0.4641 0.6219 0.3216; 0.8630 0.0576 0.2874; 0.0502 0.3072 0.2741; 0.1102 0.8230 0.2692; 0.9209 0.5719 0.2669; 0.5304 0.3967 0.2464; 0.4204 0.1233 0.2446", "Hf": "0.3053 0.7712 0.6994; 0.7052 0.0108 0.6992; 0.2714 0.4818 0.6210; 0.7338 0.2335 0.6198; 0.7422 0.7333 0.6166; 0.2623 0.9834 0.6163; 0.2706 0.2663 0.5361; 0.7312 0.5156 0.5359; 0.7341 0.0171 0.5344; 0.2760 0.7664 0.5339; 0.2645 0.4843 0.4541; 0.7308 0.2306 0.4528; 0.7431 0.7335 0.4517; 0.2696 0.9819 0.4514; 0.2551 0.2670 0.3730; 0.7158 0.5126 0.3702; 0.2939 0.7700 0.3681; 0.7315 0.0244 0.3668; 0.7986 0.7350 0.2938; 0.2277 0.9956 0.2902; 0.2293 0.4688 0.2891; 0.6948 0.2344 0.2874", "Sc": "0.7458 0.5277 0.6946; 0.2630 0.2577 0.6944"}}, "notes_on_the_results": {"doubts": ["With the dopants in the middle, the bonds of a face's layer change by 0.48 Å, though the film passes our mark, so the values that count from it include that rearrangement."]}, "run_times": ["a crystal's r²SCAN+rVV10 relaxation in VASP, with steps from PET-MAD (12 atoms): 430 s on 8 vCPUs (AMD EPYC).", "a search of the faces with the learned potential PET-MAD, 4 runs (36 to 78 atoms): 380 to 760 s each on 16 vCPUs (AMD EPYC, Intel Xeon).", "a film's r²SCAN+rVV10 relaxation in VASP, with steps from PET-MAD, 18 runs (77 to 78 atoms): 706 to 2,551 s each on 16 vCPUs (AMD EPYC, Intel Xeon).", "a search of the dopants' sites with the learned potential PET-MAD, 16 runs (77 atoms): 332 to 1,306 s each on 32 vCPUs (AMD EPYC, Intel Xeon).", "a search of the dopants' sites with the learned potential PET-MAD, 12 runs (77 atoms): 22 to 173 s each on 8 vCPUs (AMD EPYC, Intel Xeon).", "a film's single points in VASP, in r²SCAN+rVV10, r²SCAN, PBEsol and the LDA, with Bader's charges by critic2, 4 runs (77 to 78 atoms): 1,553 to 2,381 s each on 16 vCPUs (AMD EPYC, Intel Xeon).", "a film's one-shot HSE06 single point in VASP, after one in r²SCAN+rVV10, 4 runs (77 to 78 atoms): 570 to 1,296 s each on 32 vCPUs (AMD EPYC, Intel Xeon).", "a crystal's single points in VASP, in r²SCAN+rVV10, r²SCAN, PBEsol and the LDA, with Bader's charges by critic2 (24 atoms): 327 s on 8 vCPUs (AMD EPYC).", "a crystal's one-shot HSE06 single point in VASP, after one in r²SCAN+rVV10, 2 runs (12 to 24 atoms): 135 to 200 s each on 8 vCPUs (AMD EPYC).", "a crystal's r²SCAN+rVV10 relaxation in VASP, with steps from PET-MAD, 2 runs (12 to 40 atoms): 473 to 2,091 s each on 16 vCPUs (AMD EPYC).", "a crystal's single points in VASP, in r²SCAN+rVV10, r²SCAN, PBEsol and the LDA, with Bader's charges by critic2, 2 runs (12 to 40 atoms): 176 to 1,396 s each on 16 vCPUs (AMD EPYC).", "a crystal's one-shot HSE06 single point in VASP, after one in r²SCAN+rVV10 (40 atoms): 729 s on 16 vCPUs (AMD EPYC)."]}